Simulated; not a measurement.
{"formula": "Ir2Al5", "space_group": "P6_3/mmc", "property": "Mössbauer parameters", "of": {"nucleus": "193Ir"}, "method": {"name": "r²SCAN", "program": "dft", "known_error": "These runs use's own PAW data, which differ from the ground state's."}, "notes": ["Spin–orbit coupling is left out, which can move the gradients at and beside Ir. In our tests it moved some heavy elements' by next to nothing, and Bi's in Bi₂Se₃ by over half."], "values": {"sites": {"Ir1": {"isomer_shift_mm_per_s": 1.23, "quadrupole_splitting_mm_per_s": null}, "Ir2": {"isomer_shift_mm_per_s": 0.26, "quadrupole_splitting_mm_per_s": -2.37, "Vzz_1e21_V_per_m2": -14.5, "asymmetry": 0.58, "Vzz_axis": "along c"}}, "mean_isomer_shift_mm_per_s": 0.51}, "structure": {"cell": {"a": 7.978, "c": 7.836}, "sites": [["Ir", "2c", "1/3", "2/3", 0.25], ["Ir", "6h", 0.8683, 0.7366, 0.25], ["Al", "2a", 0, 0, 0], ["Al", "6h", 0.5252, 0.0504, 0.25], ["Al", "12k", 0.1891, 0.3782, 0.0636]], "relaxed_in": "r²SCAN", "starting_structure": "a guess, made by putting other elements into another crystal's structure, and relaxing or resizing it with learned potentials"}, "ground_state": {"method": "r²SCAN", "program": "dft", "energy_above_hull_meV_per_atom": 0, "magnetic_order": "none"}, "notes_on_the_results": {"notes": ["The parameters are for atoms at rest. Velocities are for the γ ray of 73 keV. The splitting has the sign of eQVzz, for the ground level's tabulated quadrupole moment Q of +751 mb (Stone, IAEA, INDC(NDS)-0833, 2021). A site's number counts its element's sites in the structure's order.", "At Ir1 the quadrupole splitting comes out as 0.47 mm/s in size. That isn't given as a value, since a coarser mesh of k-points changes it by 0.12 mm/s.", "By Löwdin's projections in the DFT code, Ir2's d orbitals hold 8.20 electrons, and dxy + dx²−y² − (dxz + dyz)/2 − dz² is +0.04, with z along the axis of Vzz. These counts move charge from anions to cations, so they compare only between sites with like neighbours, and to about 0.03 electron. A positive imbalance makes Vzz more positive, but uneven p orbitals, which aren't counted, often outweigh it.", "The isomer shift is against Ir metal, from the density at the nucleus by a straight line that is fitted to the measured shifts of 7 sites. So few sites make the known error itself unsure, and five of them are complex ions, which we calculated in salts of our own choice."]}, "run_times": {"this_property": ["r²SCAN single point with electric field gradients (28 atoms, 7×7×7 k-mesh): 61 s on 4 vCPUs (Intel Xeon).", "r²SCAN single point with electric field gradients on a coarser k-mesh as a check (28 atoms, 162 k-points): 32 s on 4 vCPUs (Intel Xeon).", "r²SCAN single point (28 atoms, 7×7×7 k-mesh): 17 s on 16 vCPUs (AMD EPYC).", "Together these used 11 vCPU-minutes."]}}